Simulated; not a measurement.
{"formula": "SrAgAs", "space_group": "P6_3/mmc", "property": "electric field gradients and quadrupole couplings", "method": {"name": "r²SCAN", "program": "dft", "known_error": "In our tests on 74 crystals, 83 quadrupole couplings of various elements lay typically 10% from the measured ones, and within 25% four times in five, though small ones can be far off."}, "notes": ["The gradients are for atoms at rest. Vzz is the tensor's principal value of largest size. A coupling is the size of eQVzz/h, for the isotope's tabulated quadrupole moment Q (Stone, IAEA, INDC(NDS)-0833, 2021)."], "caution": "The crystal's structure or ground state is in some doubt; see the notes after the results.", "values": {"sites": {"Sr": {"Vzz_1e21_V_per_m2": -0.116, "asymmetry": 0.0, "isotope": "87Sr", "quadrupole_coupling_size_MHz": 0.858, "highest_NQR_line_MHz": 0.143}, "Ag": {"Vzz_1e21_V_per_m2": 19.2, "asymmetry": 0.0}, "As": {"Vzz_1e21_V_per_m2": -8.87, "asymmetry": 0.0, "Vzz_axis": "along c", "isotope": "75As", "quadrupole_coupling_size_MHz": 66.7, "highest_NQR_line_MHz": 33.4}}}, "structure": {"cell": {"a": 4.537, "c": 8.381}, "sites": [["Sr", "2a", 0, 0, 0], ["Ag", "2c", "1/3", "2/3", 0.25], ["As", "2d", "1/3", "2/3", 0.75]], "relaxed_in": "r²SCAN", "starting_structure": "a measured one from the Crystallography Open Database"}, "ground_state": {"method": "r²SCAN", "program": "dft", "energy_above_hull_meV_per_atom": 0, "magnetic_order": "none"}, "notes_on_the_results": {"notes": ["By Löwdin's projections, As's p orbital along the axis of Vzz holds 1.48 electrons, and the two across it 1.34 each on average. These counts move charge from anions to cations, so they compare only between sites with like neighbours, and to about 0.03 electron. So small an imbalance says little about the gradient.", "The remaining notes are on the crystal's structure and ground state.", "Learned potentials relaxed some other structures of this formula and put them higher, and DFT didn't calculate them, so one may still be lower.", "In r²SCAN, a gap as narrow as this crystal's is often half the real one, or less."]}, "run_times": {"this_property": ["r²SCAN single point with electric field gradients (6 atoms, 320 k-points): 4 s on 4 vCPUs (AMD EPYC).", "r²SCAN single point (6 atoms, 320 k-points): 8 s on 4 vCPUs (Intel Xeon).", "Together these used 48 vCPU-seconds."]}}